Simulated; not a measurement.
{"formula": "Cu2In2TeS3", "space_group": "C2", "property": "point defect", "of": {"defect": "Cu on In's site"}, "method": {"name": "HSE06 supercell at one k-point, with the atoms held where r²SCAN left them after a search in PBEsol, and corrected for its size", "program": "VASP 6.6.1, with our DFT code for the band gap and the permittivities, our DFT code for the step to the valence-band top, and pydefect 0.10.1 for the correction", "known_error": "This sort of defect wasn't checked systematically, but donors' levels deeper than 0.1 eV were 0.3 eV from measured ones on average, and anion vacancies' 0.5 eV. Any check of this hybrid's levels against measurement, here or in the notes, used r²SCAN's step from the supercell's highest filled level to the valence-band top. None was repeated with the hybrid's own step, which is used here. That step is calculated in our DFT code, and is taken to be the same in VASP."}, "notes": ["Charges from +2 to −4 were calculated, in a supercell of 48 atoms whose images lie 10.7 Å apart. There, at one mean-value k-point, away from Γ, VASP relaxed 19 defect structures with PBEsol, and then, with r²SCAN, the best at each charge that the defect held. A relaxation stops, often at its first step in the second functional, once it is predicted to gain under 4 meV more in the first or 8 meV in the second, and that gain is counted. One that runs out of steps may have up to 50 meV left. The size correction (after Kumagai and Oba) uses a static permittivity of 11.4 to 12.5 by axis, from our DFT code's perturbation theory with r²SCAN. That functional gives this crystal a direct gap of only 0.34 eV, so the permittivity is a rough one, from a coarse k-mesh that avoids the points of high symmetry.", "Each charge's spin was chosen at a k-point that splits degenerate levels, and in PBEsol unless another came close there, so a higher one may be the true one. Only the nearest neighbours are listed, so longer bonds may be left out.", "The remaining notes are on the crystal's structure and ground state.", "r²SCAN puts Cu's and Ag's filled d levels too high, so such a compound's gap is typically 0.6 to 1.1 eV too narrow, and can close."], "caution": "Some of these results are doubtful; see the notes after them.", "structure": {"cell": {"a": 12.778, "b": 5.715, "c": 5.678, "beta": 116.22}, "sites": [["Cu", "4c", 0.1382, 0, 0.415], ["In", "4c", 0.1297, 0.4597, 0.8648], ["Te", "2a", 0, 0.7695, 0], ["S", "2b", 0, 0.1974, 0.5], ["S", "4c", 0.2498, 0.7282, 0.7255]], "relaxed_in": "r²SCAN", "starting_structure": "a calculated one from the Open Quantum Materials Database"}, "values": {"host_band_gap_eV": 1.04, "stable_charges": [0, -1, -2], "transition_levels": [{"charges": "0/-1", "above_valence_band_eV": null, "below_conduction_band_eV": null}, {"charges": "-1/-2", "above_valence_band_eV": null, "below_conduction_band_eV": null}]}, "ground_state": {"method": "r²SCAN", "program": "our DFT code", "energy_above_hull_meV_per_atom": 29, "magnetic_order": "none"}, "notes_on_the_results": {"notes": ["VASP then ran HSE06 on four of the defect's structures and on the perfect cell, with the atoms held. Those are the states that were stable in r²SCAN or might become so, with any other spin that lay lowest in PBEsol but that neither of the two could hold, and the hybrid hasn't tested any other charge. The valence-band top is the perfect cell's highest level, moved by HSE06's own step from its k-point to the true top, and the gap of 1.0 eV is HSE06's by our DFT code. These values leave out spin–orbit coupling, which narrows the ground state's gap by 0.02 eV. The step from the perfect cell's highest filled level to the valence-band top is 0.14 eV, by two HSE06 runs in our DFT code on r²SCAN's structures: the perfect supercell at its one k-point, and the crystal's own cell on a k-mesh. Having only one k-point shifts that level, usually downwards through the exact exchange, and counting the step from it cancels that error.", "A carrier is widely spread in the hybrid. In so small a cell its exchange with itself and the size correction then make its level too deep, so that isn't settled. In our tests such acceptors came out 0.15 to 0.35 eV deeper than measured.", "As the Fermi level rises through the gap, the defect's charge goes from 0 to −1, then −2. (0/−1) isn't settled, and came out 0.22 eV above the valence-band top and 0.82 eV below the conduction-band bottom. (−1/−2) isn't settled, and came out 0.85 eV above the valence-band top and 0.19 eV below the conduction-band bottom. No positive state was found to be stable in the gap (though the crossing (+1/0) lies only 0.06 eV inside the valence band).", "Counting from the valence-band top, the study from r²SCAN's energies, in the same gap, has (0/−1) at 0.17 eV; (−1/−2) at 0.60 eV. Not all of that study's levels are settled.", "At a charge of −2, it has 3 S at 2.29 to 2.34 Å and 1 Te at 2.63 Å, where In had 3 S at 2.50 to 2.53 Å and 1 Te at 2.76 Å. At a charge of −1, with one unpaired electron and 41% of the atoms' spin on one Cu and one Te, it has 3 S at 2.29 to 2.33 Å and 1 Te at 2.62 Å, where In had 3 S at 2.50 to 2.53 Å and 1 Te at 2.76 Å. At a charge of 0, it has 3 S at 2.28 to 2.34 Å and 1 Te at 2.61 Å, where In had 3 S at 2.50 to 2.53 Å and 1 Te at 2.76 Å.", "At a charge of 0 a carrier has a wide orbital, which in so small a cell gains up to 0.12 eV too much by exchange with itself, so it may be bound that much less.", "Where Cu has a partly filled d or f shell, its levels are less sure, since its structures and spins come from semilocal functionals, and a hybrid too can misplace such a shell. That near the conduction-band bottom, and at so high a charge, (−1/−2) may not lie in the gap at all, given the error of the correction for the cell's size.", "In r²SCAN another spin lay about as low at a charge of 0. The hybrid may not have been run with that spin, so such a charge may be more stable than it seems here."]}, "run_times": {"this_property": ["Our DFT code, r²SCAN single point (8 atoms, 48 k-points): 7 s on 4 vCPUs (Intel Xeon 6975P-C).", "Our DFT code, HSE06 single point (8 atoms, 75 k-points): 71 s on 16 vCPUs (AMD EPYC).", "Our DFT code, r²SCAN single point with band energies (8 atoms, 5×5×5 k-mesh, bands at 4 k-points): 12 s on 4 vCPUs (AMD EPYC).", "Our DFT code, r²SCAN DFPT permittivity and Born charges with their ground state (8 atoms, 48 k-points): 5.6 min on 4 vCPUs (Intel Xeon 6975P-C).", "Our DFT code, r²SCAN DFPT Γ-point phonons with their ground state (8 atoms, 48 k-points): 58 min on 4 vCPUs (Intel Xeon 6975P-C).", "pydefect, finite-size charge corrections, 22 runs: 2 to 5 s each on 4 vCPUs, summing to 51 s.", "Our DFT code, HSE06 single point of the perfect supercell for the step to the valence-band top (48 atoms, 1 k-point): 52 s on 16 vCPUs (Intel Xeon).", "Our DFT code, HSE06 single point with band edges for the step to the valence-band top (8 atoms, 125 k-points): 72 s on 16 vCPUs (Intel Xeon).", "Its runs, timed or not, include those on the perfect crystal, and the semilocal search for the defect's structures."]}}